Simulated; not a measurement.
{"formula": "Tl2Ti2O5", "space_group": "C2/m", "property": "band gap", "method": {"name": "HSE06, without phonons or spin–orbit coupling, but for the values that name the coupling", "program": "dft", "known_error": "In our tests on 25 oxides of early transition metals to which it gave 2 to 4 eV, HSE06 missed the measured gap, mostly an edge of absorption, by 0.4 eV on average, and was usually too wide."}, "notes": ["HSE06's band edges were sought on its k-mesh, at points where the ground state's bands lie at or near their edges, and where its own levels pointed to a narrower gap. So a place that symmetry doesn't fix is usually taken from those bands, and is only rough.", "The change that spin–orbit coupling makes to the gap is from HSE06 made self-consistent with it.", "Coordinates of k are in the reciprocal axes of the conventional cell."], "values": {"band_gap_eV": 3.33, "gap_type": "indirect, but nearly direct", "valence_top_at": "near k = (0.3, 0.49, 0.09)", "conduction_bottom_at": "near k = (0, 0.49, 0)", "least_direct_gap_eV": 3.34, "least_direct_gap_at": "near k = (0, 0.49, 0)", "band_gap_with_spin_orbit_eV": 3.19, "least_direct_gap_with_spin_orbit_eV": 3.21}, "structure": {"cell": {"a": 11.289, "b": 3.798, "c": 6.848, "beta": 96.51}, "sites": [["Tl", "4i", 0.3856, 0, 0.6225], ["Ti", "4i", 0.1493, 0, 0.9089], ["O", "2a", 0, 0, 0], ["O", "4i", 0.1448, 0, 0.653], ["O", "4i", 0.3187, 0, 0.0282]], "relaxed_in": "r²SCAN", "starting_structure": "a calculated one, made by putting other elements into a structure from the Materials Project or the Crystallography Open Database and relaxing it with the learned potential PET-OMat"}, "ground_state": {"method": "r²SCAN", "program": "dft", "energy_above_hull_meV_per_atom": 38, "band_gap_eV": 2.72, "band_gap_with_spin_orbit_eV": 2.59, "magnetic_order": "none"}, "notes_on_the_results": {"notes": ["At their nearest, the two edges' k-points lie 0.20 Å⁻¹ apart."]}, "run_times": {"this_property": ["HSE06 single point with band energies, 2 runs (9 atoms): 7 s (30 k-points, bands at 3 k-points) and 16 s (72 k-points, bands at 7 k-points) on 16 vCPUs.", "HSE06+SOC single point with band energies (9 atoms, 30 k-points, bands at 3 k-points): 37 s on 16 vCPUs (Intel Xeon).", "Together these used 16 vCPU-minutes."]}}